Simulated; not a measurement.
{"formula": "Tl2CaMgBr6", "space_group": "R-3", "property": "band gap", "method": {"name": "HSE06, without phonons or spin–orbit coupling, but for the values that name the coupling", "program": "dft", "known_error": "In our tests on ten halides of Tl or Pb, HSE06 without spin–orbit coupling missed the measured gap by 0.3 eV on average, either way."}, "notes": ["HSE06's band edges were sought on its k-mesh, at points where the ground state's bands lie at or near their edges, and where its own levels pointed to a narrower gap. So a place that symmetry doesn't fix is usually taken from those bands, and is only rough.", "The change that spin–orbit coupling makes to the gap is from HSE06 made self-consistent with it.", "In our tests on five halides of Tl or Pb, HSE06's gap with the coupling was 0.4 to 1.0 eV narrower than the measured one.", "Coordinates of k are in the reciprocal axes of the conventional cell."], "values": {"band_gap_eV": 4.7, "gap_type": "indirect", "valence_top_at": "near k = (0.18, −0.13, 0.99)", "conduction_bottom_at": "zone-boundary point k = (0, 0, 1.5)", "least_direct_gap_eV": 4.73, "least_direct_gap_at": "zone-boundary point k = (0, 0, 1.5)", "band_gap_with_spin_orbit_eV": 4.39, "least_direct_gap_with_spin_orbit_eV": 4.43}, "structure": {"cell": {"a": 7.707, "c": 18.125}, "sites": [["Tl", "6c", 0, 0, 0.2631], ["Ca", "3a", 0, 0, 0], ["Mg", "3b", 0, 0, 0.5], ["Br", "18f", 0.0169, 0.4344, 0.2494]], "relaxed_in": "r²SCAN+rVV10", "starting_structure": "a calculated one from the Alexandria database"}, "ground_state": {"method": "r²SCAN+rVV10", "program": "dft", "energy_above_hull_meV_per_atom": 38, "band_gap_eV": 4.14, "band_gap_with_spin_orbit_eV": 3.82, "magnetic_order": "none"}, "notes_on_the_results": {"notes": ["At their nearest, the two edges' k-points lie 0.23 Å⁻¹ apart.", "The remaining notes are on the crystal's structure and ground state.", "The crystal's relaxation began in space group R3 with 10 atoms in the primitive cell, and ended within 0.03 Å of the higher symmetry of space group R-3."]}, "run_times": {"this_property": ["HSE06 single point with band energies, 2 runs (10 atoms, 16 k-points): 13 s (bands at 4 k-points) and 30 s (bands at 3 k-points) on 16 vCPUs.", "HSE06+SOC single point with band energies (10 atoms, 16 k-points, bands at 3 k-points): 90 s on 16 vCPUs (AMD EPYC).", "Together these used 35 vCPU-minutes."]}}